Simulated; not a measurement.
{"formula": "K2CeCuCl8", "space_group": "P-1", "property": "band gap", "method": {"name": "HSE06, without phonons or spin–orbit coupling", "program": "dft", "known_error": "In our tests on 44 magnetic insulators of 3d metals, HSE06 missed the measured gap, mostly an edge of absorption, by 0.7 eV on average, and was usually too wide."}, "notes": ["Whether the gap is direct is judged in the zone of the magnetic cell, which is twice as large as the crystal's primitive cell and folds its bands.", "The remaining notes are on the crystal's structure and ground state.", "r²SCAN binds monovalent Cu in halides too weakly against divalent Cu and the metal, by 0.3 to 0.5 eV for each Cu atom in our tests against measurement. So it makes the real CuCl, CuBr and CuI unstable, and halides with less Cu too stable.", "r²SCAN+rVV10 can choose the wrong magnetic order, or give one to a crystal that really has none."], "structure": {"cell": {"a": 6.626, "b": 7.112, "c": 8.012, "alpha": 74.83, "beta": 71.61, "gamma": 73.36}, "sites": [["K", "2i", 0.4029, 0.3616, 0.3226], ["Ce", "1a", 0, 0, 0], ["Cu", "1b", 0, 0, 0.5], ["Cl", "2i", 0.1569, 0.6789, 0.5523], ["Cl", "2i", 0.2362, 0.041, 0.2017], ["Cl", "2i", 0.201, 0.6276, 0.0176], ["Cl", "2i", 0.2783, 0.087, 0.6921]], "relaxed_in": "r²SCAN+rVV10", "starting_structure": "a calculated one from the Alexandria database"}, "values": {"band_gap_eV": 2.49, "gap_type": "direct", "least_direct_gap_eV": 2.49, "sizes_of_the_largest_moments_within_atomic_spheres_μB": {"Cu": 0.66}}, "ground_state": {"method": "r²SCAN+rVV10", "program": "dft", "energy_above_hull_meV_per_atom": 45, "band_gap_eV": 1.02, "magnetic_order": "antiferromagnetic"}, "run_times": {"this_property": ["HSE06 single point with band energies (24 atoms, 18 k-points, bands at 6 k-points, spin-polarised): 11 min on 32 vCPUs (Intel Xeon)."]}}